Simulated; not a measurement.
{"property": "core-level binding energies and their shifts (XPS)", "surface": "hydroxylated wurtzite ZnO(0001), with 5.6 bridging OH per nm²", "species": "What this step leaves on the surface.", "step": "Co-reactant's ligand exchange, on hydroxylated wurtzite ZnO(0001), with 5.6 bridging OH per nm²: first In(NMe₂)₃ monomer binds at O–H and loses NMe₂ as HNMe₂; and in this step H₂O replaces the grafted group's NMe₂ with OH, releasing HNMe₂", "equation": "O–In(NMe₂)₂* + H₂O → O–In(NMe₂)(OH)* + HNMe₂", "notation": "A star marks what is bound to the surface. The atoms before a grafted atom count the surface's hydrogens that its ligands have taken, and it may be bonded to more. NMe₂ is dimethylamido.", "molecules": ["In(NMe₂)₃, tris(dimethylamido)indium", "H₂O, water", "HNMe₂, dimethylamine"], "structure_from": "r²SCAN+rVV10 in our DFT code relaxed it, after a search with a learned potential. In that functional the step's energy is -0.39 eV, where a negative one is downhill. That doesn't show that the step occurs, and the product may have lower forms.", "series": ["Core levels after a step on several surfaces: first In(NMe₂)₃ monomer binds at X–H and loses NMe₂ as HNMe₂; and in this step H₂O replaces the grafted group's NMe₂ with OH, releasing HNMe₂, changing the surface", "Core levels after a step on hydroxylated wurtzite ZnO(0001), with 5.6 bridging OH per nm²: first M(NMe₂)₃ binds at O–H and loses NMe₂ as HNMe₂; and in this step H₂O replaces the grafted group's NMe₂ with OH, releasing HNMe₂, changing the central atom M", "Core levels after a step on hydroxylated wurtzite ZnO(0001), with 5.6 bridging OH per nm²: first InL₃ binds at O–H and loses L as HL; and in this step H₂O replaces the grafted group's L with OH, releasing HL, changing the ligand L"], "slab": "The slab was cut from the bulk crystal, with 4 bilayers, of which the lowest 2 are held. It has one OH for every two top Zn, at places that were sought with the learned potential PET-MAD and ranked in r²SCAN+rVV10. Its back has H on half of the O, which fills its bands. Here its cell has 55 O, 48 Zn, 18 H, In, 2 C and N in all, on 1.08 nm², which makes 0.92 of the added species per nm². The slab is undoped, so the field of the crystal's spontaneous polarisation isn't screened by carriers.", "definition": "A binding energy is the energy that takes one electron out of that atom's core shell, with the other electrons relaxed and the nuclei held, as in the main line of an X-ray photoelectron spectrum (XPS). It counts from the clean face's vacuum level, with the substrate's own lines held where they are on the clean face, as spectra are aligned in practice. A measured spectrum counts from the sample's Fermi level, and so lies several eV lower, so it's the distances between the lines here, the substrate's included, that compare with one. A shift is this line less the other, so that a positive one is a higher binding energy. Its initial-state part is the change in the depth of the shell's Kohn–Sham level without a hole, and its final-state part is the rest, which is negative where the hole is better screened. Satellites, multiplets and vibrations are left out.", "method": "Plane-wave PAW DFT in VASP 6.6.1, in r²SCAN, HSE06 and PBEsol, all on that one structure, with a cutoff of 450 eV, real-space projectors, Gaussian smearing of 0.05 eV, the Γ point, and the Coulomb kernel cut off across the vacuum. The PAW files are O, Zn, H, In_d, C and N_GW. Each energy is the difference of two self-consistent total energies, with and without the hole (ΔSCF). The hole is spherical and has no spin, and the rest of the core is frozen. The runs have no spin. The electron leaves the slab. Our own classical correction turns the thin slab, with a hole in every cell, into a thick solid with one hole. It treats the hole as a charge in a layered dielectric (after Komsa and Pasquarello, Phys. Rev. Lett. 110, 095505, 2013), whose permittivity is the slab's own answer to a field in r²SCAN. With a hole the bands' fillings are held, with few or no empty bands, so VASP's warnings of too few bands and of their order are expected. The energy is minimised until a step gains under 3 meV, or for at most 16 steps (twice, if those still gain over 30), in PBEsol from the ground state's orbitals, and then in each other functional from the last one's. That aims at the state which grows out of the ground state, though where the hole pulls an empty level down, electrons can drift into it. Charges are Bader's, from critic2, and count the hole's own. They're only a rough guide to a shift, since a hole makes its atom's basin swell, and the border between two atoms of one element moves easily. So a species' gain of Bader electrons overstates what the hole draws from the slab, most of all where its atom is bonded to the surface. A bond here is a distance within about 0.4 Å of the sum of two covalent radii.", "scale": "The calculation gives only differences, so each functional is made to match one measured line of each element, which no shift depends on: In 3d5/2 at 443.9 eV from the Fermi level in indium (as given by the X-Ray Data Booklet), with HSE06 made to match r²SCAN on InMe3 gas instead; N 1s at 405.52 eV in NH3 gas (as given by Jana and Herbert, 2023); O 1s at 539.9 eV in H2O gas (as given by Ozaki et al., 2016); C 1s at 290.84 eV in CH4 gas (as given by Wang and Chong, 2025); Zn 2p3/2 at 1021.8 eV from the Fermi level in zinc (as given by the X-Ray Data Booklet), with HSE06 made to match r²SCAN on ZnMe2 gas instead. ", "known_errors": "Our lab check was on OH, water and small molecules on oxides, half of them on TiO₂. r²SCAN missed 14 measured shifts between two lines of one element in one sample by 0.30 eV on average, or 11% of their mean size (HSE06 by 0.31 eV and PBEsol by 0.29 eV), and by 1.1 at most, and had the right sign in 14 of the 14 of 0.2 eV or more. It missed 4 distances between lines of unlike elements by 0.34 eV on average, or 0.16% (HSE06 by 0.26 eV and PBEsol by 0.53 eV), and by 0.5 at most. That met our own marks. It had no case like this one, with such a species on this sort of substrate, so these values' errors may be larger. The scale of In and Zn is set in a metallic crystal, and carries over to other materials less well. On such scales r²SCAN's binding energies of gases were off from measurements by -0.1 to +0.1 eV for Sn, -1.2 to -0.3 eV for Ti, -1.1 to -0.3 eV for Cr, +0.3 to +0.4 eV for Fe and +0.2 to +0.9 eV for Co (at most 0.3%), and no other element was tested. A distance between such a line and another element's has that error too, and shifts between like compounds should be surer. On the molecules by which we chose the PAW files, r²SCAN's shifts differed on average from those of all-electron PySCF, whose whole core relaxes, by 0.04 eV for In (2%; 3 molecules; 0.08 eV in the final-state part alone), 0.04 eV for N (1%; 8 molecules; 0.02 eV in the final-state part alone), 0.03 eV for O (2%; 8 molecules; 0.05 eV in the final-state part alone), 0.05 eV for C (1%; 10 molecules; 0.03 eV in the final-state part alone) and 0.14 eV for Zn (6%; 3 molecules; 0.29 eV in the final-state part alone). In tests on a few insulators and semiconductors, a line moved by 0.03 eV on average and 0.16 at most with the holes twice as far apart, at the same coverage (21 holes, in PBEsol); by 0.03 eV on average and 0.10 at most with a thicker slab (9 holes, in PBEsol); by 0.01 eV on average and 0.08 at most with a finer k-mesh (15 holes, in PBEsol); by 0.03 eV on average and 0.13 at most with a cutoff of 600 eV and exact projectors (9 holes, in r²SCAN). Between our thin slabs of one compound, the distance of the substrate's own lines from each other varies by up to about 0.4 eV (0.7 in SrTiO₃). No shift of a surface species from a free molecule was checked against measurements, and such a one also has the error of the face's vacuum level. The lines are for this coverage, and include the field of the species in the other cells. In three PBEsol tests outside metals, a quarter of the coverage moved a line by 0.14 to 0.37 eV, or 14 to 27% of the species' change to the vacuum level. A line also depends on its structure: bonds 0.02 Å shorter moved one molecule's Hf 4f by 0.22 eV.", "not_calculated": "The lines of 1 further sort of atom in or beside the species.", "substrate": {"about": "Its own lines are of a hole on one atom near the clean slab's middle, which is only 5 Å under its outermost atoms, moved by their initial-state shifts to the mean of that element's atoms there.", "doubt": "This polar slab has a field of its own, which tilted the inner levels by about 0.14 eV a bilayer in a PBEsol test of one ending. That lowers the top's lines against the substrate's own by roughly 0.2 eV, which isn't taken out, and can be most of a shift.", "binding_energy_eV": {"Zn 2p3/2": {"r²SCAN": 1024.07, "HSE06": 1024.06, "PBEsol": 1024.09}, "O 1s": {"r²SCAN": 533.28, "HSE06": 533.11, "PBEsol": 533.52}}, "standard_deviation_of_those_atoms'_levels_in_r²SCAN_eV": {"Zn": 0.13, "O": 0.07}, "electronic_permittivity_in_the_slab's_middle_in_r²SCAN": 4.6, "change_of_the_vacuum_level_from_the_clean_face's_in_r²SCAN_eV": 1.45}, "lines": [{"line": "In 3d5/2", "atom": "In1", "which_is": "In in C2H7InNO, bonded to O and N, and to 2 O of the surface", "atoms_like_it_with_itself": 1, "bond_lengths_ang": {"O": [2.01], "N": [2.21], "surface O": [1.98, 2.14]}, "height_over_the_clean_face's_outermost_heavy_atom_ang": 1.6, "binding_energy_eV": {"r²SCAN": 447.43, "HSE06": 447.48, "PBEsol": 447.41}, "shifts": [{"from": "free In(NMe2)3's In bonded to 3 N", "eV": {"r²SCAN": -2.67, "HSE06": -2.73, "PBEsol": -2.66}, "initial-state_part_in_r²SCAN_eV": -1.94, "final-state_part_in_r²SCAN_eV": -0.73}], "in_r²SCAN": {"bader_charge_without_and_with_the_hole_e": [1.76, 2.18], "species'_gain_of_bader_electrons_with_the_hole": 0.35, "correction_for_the_hole's_images_already_included_eV": 3.26}}, {"line": "N 1s", "atom": "N2", "which_is": "N in C2H7InNO, bonded to 2 C and In, and to Zn of the surface", "atoms_like_it_with_itself": 1, "bond_lengths_ang": {"C": [1.47, 1.47], "In": [2.21], "surface Zn": [2.03]}, "height_over_the_clean_face's_outermost_heavy_atom_ang": 0.9, "binding_energy_eV": {"r²SCAN": 401.6, "HSE06": 401.65, "PBEsol": 401.79}, "shifts": [{"from": "free In(NMe2)3's N bonded to 2 C and In", "eV": {"r²SCAN": -1.62, "HSE06": -1.62, "PBEsol": -1.62}, "initial-state_part_in_r²SCAN_eV": -0.6, "final-state_part_in_r²SCAN_eV": -1.02}], "in_r²SCAN": {"bader_charge_without_and_with_the_hole_e": [-1.21, -1.18], "species'_gain_of_bader_electrons_with_the_hole": 0.3, "correction_for_the_hole's_images_already_included_eV": 3.2}}, {"line": "O 1s", "atom": "O3", "which_is": "O in C2H7InNO, bonded to H and In", "atoms_like_it_with_itself": 1, "bond_lengths_ang": {"H": [0.96], "In": [2.01]}, "height_over_the_clean_face's_outermost_heavy_atom_ang": 3.5, "binding_energy_eV": {"r²SCAN": 534.1, "HSE06": 534.08, "PBEsol": 534.17}, "shifts": [{"from": "the substrate's own line", "eV": {"r²SCAN": 0.83, "HSE06": 0.97, "PBEsol": 0.64}, "initial-state_part_in_r²SCAN_eV": -0.59, "final-state_part_in_r²SCAN_eV": 1.42}, {"from": "free H2O's O bonded to 2 H", "eV": {"r²SCAN": -5.8, "HSE06": -5.82, "PBEsol": -5.73}, "initial-state_part_in_r²SCAN_eV": -2.66, "final-state_part_in_r²SCAN_eV": -3.14}], "in_r²SCAN": {"bader_charge_without_and_with_the_hole_e": [-1.24, -0.74], "species'_gain_of_bader_electrons_with_the_hole": 0.29, "correction_for_the_hole's_images_already_included_eV": 3.57}}, {"line": "C 1s", "atom": "C4", "which_is": "C in C2H7InNO, bonded to 3 H and N", "atoms_like_it_with_itself": 2, "bond_lengths_ang": {"H": [1.09, 1.1, 1.1], "N": [1.47]}, "height_over_the_clean_face's_outermost_heavy_atom_ang": 1.4, "binding_energy_eV": {"r²SCAN": 288.83, "HSE06": 288.88, "PBEsol": 288.77}, "shifts": [{"from": "free In(NMe2)3's C bonded to 3 H and N", "eV": {"r²SCAN": -2.12, "HSE06": -2.09, "PBEsol": -2.17}, "initial-state_part_in_r²SCAN_eV": -0.88, "final-state_part_in_r²SCAN_eV": -1.24}], "in_r²SCAN": {"bader_charge_without_and_with_the_hole_e": [0.35, -0.79], "species'_gain_of_bader_electrons_with_the_hole": 0.18, "range_of_the_like_atoms'_initial-state_shifts_from_this_one_eV": [0.0, 0.08], "correction_for_the_hole's_images_already_included_eV": 3.23}}, {"line": "O 1s", "atom": "O5", "which_is": "surface O bonded to H and Zn, and to In of the species", "atoms_like_it_with_itself": 1, "bond_lengths_ang": {"H": [0.96], "Zn": [1.97], "species In": [2.14]}, "height_over_the_clean_face's_outermost_heavy_atom_ang": 0.6, "binding_energy_eV": {"r²SCAN": 534.91, "HSE06": 534.86, "PBEsol": 534.91}, "shifts": [{"from": "the substrate's own line", "eV": {"r²SCAN": 1.63, "HSE06": 1.74, "PBEsol": 1.39}, "initial-state_part_in_r²SCAN_eV": 0.42, "final-state_part_in_r²SCAN_eV": 1.21}], "in_r²SCAN": {"bader_charge_without_and_with_the_hole_e": [-1.3, -0.81], "correction_for_the_hole's_images_already_included_eV": 3.14}}, {"line": "Zn 2p3/2", "atom": "Zn6", "which_is": "surface Zn bonded to 3 O, and to N of the species", "atoms_like_it_with_itself": 1, "bond_lengths_ang": {"O": [1.97, 2.02, 2.03], "species N": [2.03]}, "height_over_the_clean_face's_outermost_heavy_atom_ang": -1.1, "binding_energy_eV": {"r²SCAN": 1024.31, "HSE06": 1024.35, "PBEsol": 1024.27}, "shifts": [{"from": "the substrate's own line", "eV": {"r²SCAN": 0.24, "HSE06": 0.29, "PBEsol": 0.18}, "initial-state_part_in_r²SCAN_eV": 0.25, "final-state_part_in_r²SCAN_eV": -0.01}], "in_r²SCAN": {"bader_charge_without_and_with_the_hole_e": [1.24, 1.81], "correction_for_the_hole's_images_already_included_eV": 2.94}}, {"line": "O 1s", "atom": "O7", "which_is": "surface O bonded to Zn, and to In of the species", "atoms_like_it_with_itself": 1, "bond_lengths_ang": {"Zn": [1.9], "species In": [1.98]}, "hydrogen_bonds": ["accepted from O, 1.86 Å from the H"], "height_over_the_clean_face's_outermost_heavy_atom_ang": 0.6, "binding_energy_eV": {"r²SCAN": 531.98, "HSE06": 531.86, "PBEsol": 532.22}, "shifts": [{"from": "the substrate's own line", "eV": {"r²SCAN": -1.3, "HSE06": -1.25, "PBEsol": -1.3}, "initial-state_part_in_r²SCAN_eV": -1.3, "final-state_part_in_r²SCAN_eV": 0.0}], "in_r²SCAN": {"bader_charge_without_and_with_the_hole_e": [-1.23, -0.77], "correction_for_the_hole's_images_already_included_eV": 3.14}}, {"line": "O 1s", "atom": "O8", "which_is": "surface O bonded to H and 2 Zn", "atoms_like_it_with_itself": 1, "bond_lengths_ang": {"H": [0.99], "Zn": [2.02, 2.02]}, "hydrogen_bonds": ["donated to O, 1.86 Å from the H"], "height_over_the_clean_face's_outermost_heavy_atom_ang": 0.1, "binding_energy_eV": {"r²SCAN": 533.42, "HSE06": 533.32, "PBEsol": 533.56}, "shifts": [{"from": "the substrate's own line", "eV": {"r²SCAN": 0.14, "HSE06": 0.2, "PBEsol": 0.03}, "initial-state_part_in_r²SCAN_eV": -0.58, "final-state_part_in_r²SCAN_eV": 0.72}], "in_r²SCAN": {"bader_charge_without_and_with_the_hole_e": [-1.29, -0.85], "correction_for_the_hole's_images_already_included_eV": 3.0}}], "agreement_of_the_functionals": {"shifts_whose_sign_they_agree_on": 8, "shifts_whose_sign_they_disagree_on": 0, "other_shifts_within_0.1_eV_of_zero_in_one_or_more": 1, "their_mean_span": "0.14 eV, or 8% of the shifts' mean size"}, "clean_face's_top_atoms'_binding_energies_in_r²SCAN_eV": ["O bonded to H and 3 Zn, 0.0 Å deep: 534.63", "Zn bonded to 5 O, 1.1 Å deep: 1024.53", "Zn bonded to 4 O, 1.4 Å deep: 1024.38", "O bonded to 4 Zn, 1.7 Å deep: 533.29", "O bonded to 4 Zn, 2.1 Å deep: 533.06"], "structure": {"about": "In Å, with z along the outward normal. The atoms with lines are numbered, and the rest of the species and the slab's nearest atoms follow.", "cell_ang": [[11.174, 0.0, 0.0], [-5.587, 9.677, 0.0], [0.0, 0.0, 25.0]], "atoms": ["In1 0.00 0.00 0.00", "N2 2.06 0.41 -0.67", "O3 -0.06 0.53 1.94", "C4 2.48 1.72 -0.16", "O5 -0.77 1.77 -0.92", "Zn6 1.97 0.32 -2.69", "O7 -0.65 -1.63 -0.92", "O8 6.26 5.67 -1.42", "C 2.96 -0.62 -0.12", "H 3.99 -0.47 -0.46", "H 2.96 -0.60 0.98", "H 2.63 -1.62 -0.44", "H 2.48 1.74 0.94", "H 3.50 1.97 -0.49", "H 1.80 2.49 -0.51", "H -0.43 -0.16 2.50", "H -1.41 2.24 -0.37", "H 5.84 6.42 -0.95", "Zn -0.89 -1.31 -2.78", "O 0.14 0.31 -3.43", "Zn -0.89 1.87 -2.89", "O 2.86 -1.40 -3.26", "Zn 7.38 6.64 -2.79", "Zn 4.87 5.33 -2.85", "O 2.88 2.04 -3.28", "H 6.33 -1.32 -0.61", "Zn 1.88 3.71 -2.87", "H 0.82 4.96 -0.64", "O 0.07 -2.76 -3.70", "Zn 4.79 -1.34 -2.90", "Zn 4.81 2.02 -2.91", "O 6.39 -1.31 -1.57", "H 6.33 2.16 -0.64", "Zn 7.40 3.42 -2.82", "O 0.88 5.07 -1.59", "O 8.50 5.02 -3.28", "O 5.61 3.66 -3.59", "O 6.43 2.02 -1.58", "Zn 2.86 -1.33 -5.29", "Zn 2.87 1.94 -5.31"]}, "run_times": ["the ground state of a slab in VASP, in PBEsol and then r²SCAN and then HSE06, with its answer to a field (125 atoms): 2,874 s on 16 vCPUs (AMD EPYC).", "a core hole of a slab in VASP, in PBEsol and then r²SCAN and then HSE06, 8 runs (125 atoms): 963 to 1,903 s each on 16 vCPUs (AMD EPYC, Intel Xeon)."]}